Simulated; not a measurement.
{"formula": "C14H15ClO2", "space_group": "P2_1", "property": "band gap under pressure", "method": {"name": "r²SCAN+rVV10, from cells of slightly less and more volume with the shape and atoms relaxed, at 0 K", "program": "dft", "known_error": "In our tests of r²SCAN on nine mostly stiff crystals without moments, the gap's dE/d ln V was on average 1.0 eV from the measured one and its dE/dP 7 meV per GPa, though a soft crystal's error per GPa can be many times that."}, "notes": ["The remaining notes are on the crystal's structure and ground state.", "In a crystal of molecules, the gap in r²SCAN+rVV10 was typically 35 to 45% narrower than by G₀W₀ in our tests."], "caution": "Some of these results are doubtful; see the notes after them.", "structure": {"cell": {"a": 6.434, "b": 6.304, "c": 14.415, "beta": 96.24}, "sites": [["C", "2a", 0.014, -0.0055, 0.1441], ["C", "2a", 0.0185, 0.8932, 0.3151], ["C", "2a", 0.0168, 0.1495, 0.6876], ["C", "2a", 0.0292, 0.5692, 0.4125], ["C", "2a", 0.0776, 0.5, 0.7725], ["C", "2a", 0.0892, 0.5734, 0.9384], ["C", "2a", 0.1329, 0.5386, 0.2524], ["C", "2a", 0.2457, 0.6368, 0.4501], ["C", "2a", 0.253, 0.9379, 0.3416], ["C", "2a", 0.2719, 0.5992, 0.7727], ["C", "2a", 0.2866, 0.661, 0.9369], ["C", "2a", 0.3611, 0.5795, 0.2939], ["C", "2a", 0.3669, 0.7324, 0.3776], ["C", "2a", 0.3773, 0.6806, 0.8542], ["H", "2a", 0.0259, 0.3953, 0.4151], ["H", "2a", 0.0187, 0.5625, 1.0032], ["H", "2a", 0.0614, 0.4544, 0.6271], ["H", "2a", 0.0819, 0.1259, 0.5407], ["H", "2a", 0.0994, 0.3691, 0.2514], ["H", "2a", 0.1064, 0.5933, 0.1802], ["H", "2a", 0.1674, 0.9255, 0.1418], ["H", "2a", 0.1789, 0.1154, 0.7144], ["H", "2a", 0.3262, 0.9851, 0.2792], ["H", "2a", 0.3406, 0.6122, 0.7075], ["H", "2a", 0.4205, 0.1221, 0.4301], ["H", "2a", 0.4395, 0.4315, 0.3162], ["H", "2a", 0.4514, 0.652, 0.2421], ["H", "2a", 0.4731, 0.2689, 0.5933], ["H", "2a", 0.5298, 0.754, 0.8545], ["O", "2a", 0.2717, 0.1035, 0.4081], ["O", "2a", 0.3135, 0.6174, 0.5326], ["Cl", "2a", 0.4297, 0.7348, 0.041]], "relaxed_in": "r²SCAN+rVV10", "starting_structure": "a measured one from the Crystallography Open Database"}, "values": {"gap_slope_with_pressure_meV_per_GPa": null, "gap_slope_with_log_volume_eV": null, "least_direct_gap_slope_with_log_volume_eV": null, "hydrostatic_bulk_modulus_GPa": null}, "ground_state": {"method": "r²SCAN+rVV10", "program": "dft", "energy_above_hull_meV_per_atom": 166, "band_gap_eV": 3.94, "magnetic_order": "none"}, "notes_on_the_results": {"notes": ["Under pressure the structure rearranges, with atoms moving by up to 0.12 Å, so the numbers that follow may be far off, and don't count as results. With 2% less and more volume (steps of 0.02 in ln V), and the shape and atoms relaxed, the pressure changes by +0.21 and −0.17 GPa, which is a bulk modulus of 9.4 GPa. Each 1% of volume changes a by 0.44%, b by 0.28% and c by 0.33%, and the angles too. The r²SCAN+rVV10 gap changes by −40 meV when squeezed and by +44 meV when stretched, so dE/d ln V is 2.09 eV and dE/dP is −222.5 meV per GPa. The least direct gap changes by −48 meV when squeezed and by +48 meV when stretched, so its dE/d ln V is 2.40 eV and its dE/dP is −256.2 meV per GPa."]}, "run_times": {"this_property": ["r²SCAN+rVV10 relaxation in a fixed cell, 7 runs (64 atoms, 64 k-points): from 37 s (1 step) to 4.2 min (10 steps) on 16 vCPUs (Intel Xeon), summing to 14 min.", "r²SCAN+rVV10 single point with band energies, 3 runs (64 atoms, 18 k-points): from 19 s (bands at 26 k-points) to 34 s (bands at 45 k-points) on 16 vCPUs (Intel Xeon), summing to 77 s.", "Together these used 4.1 vCPU-hours."]}}